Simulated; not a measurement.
{"series": "infrared bands: on amorphous SiO₂ with 4.1 OH per nm²: MoCl₅ loses one Cl after another, the first as it arrives from the gas", "what_changes": "the number of ligands already lost", "about": "These values are gathered from the members' own records, and the series may have further members that aren't given here. A pair of members is compared in the methods that have both. The methods disagree on it if two put it in opposite orders, each by more than any stated margin, and it's otherwise too close to tell if one is within that margin. Signs are counted likewise. A percentage is null where the mean size is within the margin. Agreement between methods doesn't show that they're right.", "quantities": [{"quantity": "the harmonic wavenumber of the highest heavy-atom stretch of Hal on M, after the step, in cm⁻¹", "methods_and_checks": ["Plane-wave PAW DFT on slabs in VASP 6.6.1, with each method's force constants at its own minimum, for the atoms around the named group alone. In the quantity's name, M stands for an added group's central atom, A for one of the face's own atoms other than C, N, O or a chalcogen, and Hal for a halogen. A mean is over r²SCAN+rVV10's modes of that motion, by our code's assignment, whatever their phase or intensity, so neither it nor a highest mode need be where a member's band peaks. The other methods' modes are matched to those. Anharmonicity, which these values lack, lowers a stretch of H by about 4%, or more if it's hydrogen-bonded. Against 27 measured bands of groups on oxides and nitrides, mostly as powders or films, r²SCAN+rVV10's wavenumbers (with anharmonicity for stretches of H, and otherwise harmonic) are a median 1.5% off, or 27 cm⁻¹, with 11 too high. 25 are within 6%, and the worst is 9% off. Of 24 differences of 20 cm⁻¹ or more between like bands, 19 have the right sign, and their median error is 60%. 2 more measured bands couldn't be matched with a calculated one. 1 hadn't finished, and couldn't turn the verdict. That missed our marks, which were a median of 2.5%, nine in ten within 6%, four signs in five, and differences to 50%."], "members": [{"member": "1", "note": "Here it's the highest heavy-atom stretch of Cl on Mo.", "r²SCAN+rVV10": 420.0, "rev-vdW-DF2": 384.0, "PBEsol": 393.0}, {"member": "2", "note": "Here it's the highest heavy-atom stretch of Cl on Mo. Its own record lists a doubt.", "r²SCAN+rVV10": 427.0, "rev-vdW-DF2": 419.0, "PBEsol": 429.0}], "agreement": {"margin": 10.0, "all methods": {"on_each_member's_sign": {"agree": 2, "disagree": 0}, "on_each_pair's_order": {"agree": 0, "disagree": 0, "too_close_to_tell": 1}}, "rev-vdW-DF2 against r²SCAN+rVV10": {"on_each_member's_sign": {"agree": 2, "disagree": 0}, "on_each_pair's_order": {"agree": 0, "disagree": 0, "too_close_to_tell": 1}, "mean_difference": -22.0, "mean_absolute_difference_as_percent_of_the_mean_size": 5.2, "mean_absolute_difference_in_changes_between_members_as_percent_of_their_mean_size": null}, "PBEsol against r²SCAN+rVV10": {"on_each_member's_sign": {"agree": 2, "disagree": 0}, "on_each_pair's_order": {"agree": 0, "disagree": 0, "too_close_to_tell": 1}, "mean_difference": -12.5, "mean_absolute_difference_as_percent_of_the_mean_size": 3.4, "mean_absolute_difference_in_changes_between_members_as_percent_of_their_mean_size": null}}}]}